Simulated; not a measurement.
{"formula": "Tl4GaI5", "space_group": "I4", "property": "relaxed structure and formation energy", "method": {"name": "r²SCAN+rVV10", "program": "our DFT code"}, "notes": ["A learned potential took the relaxation's first steps, and DFT finished it. No distortion of lower symmetry was looked for, except any that an order of spins or orbitals brings, so the crystal may be unstable against one.", "The values with spin–orbit coupling rest on a further run, with no atom moved. All the others leave it out. In our tests on six compounds, our DFT code and VASP differed by 0.01 eV per atom on average in the coupling's effect on the formation energy.", "The hull is built from a list of measured and predicted phases of these elements, in the same method. Most of those were relaxed by a learned potential and then loosely by DFT, which in a few left the potential's cell as it was.", "Without spin–orbit coupling, which lowers free atoms of Tl, Pb, Bi and Po, the cohesive energy is too high.", "A label such as I1 counts that element's sites, in the structure's order.", "The formation energy is relative to hcp Tl, α-Ga and solid I₂.", "Our list of phases has no other structure of this formula, so none was compared.", "Without spin–orbit coupling, the gap in r²SCAN+rVV10 of a halide of Tl or Pb is typically about 10% too narrow.", "With spin–orbit coupling a gap in r²SCAN+rVV10 is usually too narrow, so it needn't be nearer the real one than the gap without."], "values": {"formation_energy_eV_per_atom": -0.612, "energy_above_hull_meV_per_atom": 56, "cohesive_energy_eV_per_atom": 2.58, "band_gap_eV": 2.08, "gap_is_direct": true, "least_direct_gap_eV": 2.08, "density_g_per_cm3": 6.24, "volume_Å3_per_atom": 40.48, "magnetic_order": "none", "formation_energy_with_spin_orbit_eV_per_atom": -0.543, "band_gap_with_spin_orbit_eV": 1.8, "least_direct_gap_with_spin_orbit_eV": 1.8, "dimensions_of_bonding": 3, "is_polar": true, "nearest_neighbours_Å": {"Ga–I": 3.28, "Tl–I": 3.44}, "neighbours": {"Tl": "6 I at 3.44 to 3.50 Å [TlI₆ octahedron, angles 84 to 95°]", "Ga": "6 I (4 at 3.28, 1 at 3.32 and 1 at 3.55 Å) [GaI₆ octahedron]", "I1": "2 Ga at 3.32 and 3.55 Å and 4 Tl at 3.44 Å", "I2": "1 Ga at 3.28 Å and 5 Tl at 3.44 to 3.50 Å"}, "lowest_mixture_of_other_formulas": [{"formula": "TlI", "space_group": "Cmcm", "share_of_atoms": 0.7, "formation_energy_eV_per_atom": -0.724, "structure_is_from": "the Materials Project"}, {"formula": "TlGaI3", "space_group": "P2_1/c", "share_of_atoms": 0.25, "formation_energy_eV_per_atom": -0.645, "structure_is_from": "Alexandria"}, {"formula": "Ga", "share_of_atoms": 0.05}], "energy_above_that_mixture_meV_per_atom": 56}, "structure": {"cell": {"a": 10.85, "c": 6.876}, "sites": [["Tl", "8c", 0.093, 0.3029, 0], ["Ga", "2a", 0, 0, 0.505], ["I", "2a", 0, 0, -0.0116], ["I", "8c", 0.1006, 0.2849, 0.4999]], "relaxed_in": "r²SCAN+rVV10", "before_relaxation": {"source": "a calculated one from the Alexandria database", "space_group": "I4", "cell": {"a": 11.074, "c": 7.037}, "sites": [["Tl", "8c", 0.0961, 0.3009, 0], ["Ga", "2a", 0, 0, 0.4837], ["I", "2a", 0, 0, 0.021], ["I", "8c", 0.0983, 0.2873, 0.5002]]}}, "notes_on_the_results": {"notes": ["Through its 6 I, Tl shares edges with 9 Tl and 3 Ga, and corners with 5 Tl (Tl–I–Tl 173 to 177°) and 1 Ga. Through its 6 I, Ga shares edges with 12 Tl, and corners with 4 Tl and 2 Ga (Ga–I–Ga 180°).", "Without a learned potential's first steps, DFT ends in a similar structure, which isn't clearly lower.", "No moments survive from a start with parallel spins.", "The band gap is direct, at the zone-boundary point k = (0.5, 0, 0.5). Here k is in the reciprocal axes of the conventional cell."], "on_the_method": {"known_error": "On compounds with a large volume per atom in our tests, it missed measured formation enthalpies by 0.06 eV per atom and volumes by 1.7% on average. Its competing phases and elements may have used any of our builds. Put on one zero, their energies agreed within 0.13 meV per atom in nine of ten, but about one magnetic run in fifty ended in another state."}}, "run_times": {"relaxation_and_ground_state": ["The learned potential PET-MAD, first guess at the structure, which DFT may not use (10 atoms): 12 s on 4 vCPUs (Intel Xeon).", "Our DFT code, r²SCAN+rVV10 single point, 3 runs (10 atoms): from 10 s (3×3×3 k-mesh) to 18 s (32 k-points, spin-polarised) on 4 vCPUs (Intel Xeon), summing to 45 s.", "Our DFT code, r²SCAN+rVV10 relaxation, 3 runs (10 atoms): from 12 s (96 k-points, 3 steps) to 27 s (32 k-points, 9 steps) on 16 vCPUs (AMD EPYC), summing to 61 s.", "Our DFT code, r²SCAN+rVV10 relaxation, 4 runs (10 atoms): from 14 s (3×3×3 k-mesh, 5 steps) to 28 s (32 k-points, 7 steps) on 4 vCPUs (Intel Xeon), summing to 72 s.", "Our DFT code, r²SCAN+rVV10 single point with band energies (10 atoms, 32 k-points, bands at 37 k-points): 8 s on 16 vCPUs (AMD EPYC).", "Our DFT code, r²SCAN+rVV10 single point with band energies (10 atoms, 32 k-points, bands at 24 k-points): 22 s on 4 vCPUs (Intel Xeon).", "Our DFT code, r²SCAN+rVV10+SOC single point with band energies, 2 runs (10 atoms, 3×3×3 k-mesh): 14 s (with a search for the band edges over many further k-points) and 16 s (bands at 7 k-points) on 16 vCPUs (AMD EPYC).", "Together these used 36 vCPU-minutes."]}}